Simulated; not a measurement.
{"material": "amorphous SiO₂/largely crystalline HfO₂ with an oxide layer of 75% Mo and 25% Sc", "family": "dipole layers between amorphous silica and largely crystalline hafnia", "design": {"dopant": "Sc", "codopant": "Mo", "share": 75}, "added_cations_1e14_per_cm2": {"Mo": 5.44, "Sc": 1.81}, "method": "Learned potentials made this structure. NEP89 quenched the two films, and PET-MAD relaxed them, and then, with every mass set to 25 u, melted the middle of the stack at 5000 K, held it at 3200 K for 4.5 ps, cooled it to 1400 K in 9 ps and then to 100 K, and relaxed it. r²SCAN at 500 eV (PAW, Γ point, dipole correction) then relaxed it for up to 12 steps, towards 0.12 eV/Å. Atoms tagged 0 stayed where the potentials put them, and those tagged 2 moved as one body. The undoped stacks' and crystalline oxides' values were calculated beforehand in the DFT code, with the same PAW files. A threshold shift is the vacuum step of a blank, which is the same stack with a layer of HfO₂, less this stack's.", "check_against_measurements": "This method missed its check: for six elements, differences between mean shifts were 0.32 V off, where 0.25 was allowed and predicting no change gives 0.44. That supports a large change's direction, and not its size. The other quantities are unchecked. No measured shift was compared for Mo. Measured with Sc alone, in other stacks: −0.05 V for a whole film of its oxide, with fixed charge taken out (Adachi et al., ECS Transactions 11(4), 157, 2007).", "limits": "There is no silicon channel, gate metal or fixed charge, and the layer was put at the interface by hand. The potentials have no explicit long-range electrostatics. PET-MAD's energies favour large dipoles more than r²SCAN's do, so it probably exaggerates differences between layers. The slab's free faces can set its gap. The melt's height is fixed by an assumed volume for each oxide, which the added thickness mostly repeats.", "note": "This is one small glass. Its step scatters from glass to glass by 0.6 to 1.2 V, depending on the layer, so only the mean of many is a prediction. A state's shares are as the DFT code divides it among the atoms, and another division would give other shares.", "zero_of_the_shifts": "The blank only adds HfO₂ to HfO₂, which should shift nothing, yet its vacuum step lies 0.26 ± 0.05 V from that of the stack with no layer, for an unknown cause. So the zero of these shifts is unsure by about that much, and those from the blank were mostly more negative than the measured ones. This layer's mean shift is negative from the blank and positive from the stack with no layer, so the calculation doesn't show which way it moves a threshold.", "threshold_shift_of_all_cells_V": {"mean": -0.142, "standard_error": 0.07, "cells": 127, "mean_from_the_stack_with_no_layer": 0.121}, "r2SCAN": {"vacuum_step_hafnia_less_silica_eV": -3.225, "slab_gap_eV": 0.253, "highest_filled_state_shares": {"O": 0.95, "Si": 0.03, "Hf": 0.0, "Mo": 0.0, "Sc": 0.02}, "lowest_empty_state_shares": {"O": 0.36, "Si": 0.0, "Hf": 0.04, "Mo": 0.6, "Sc": 0.0}, "threshold_shift_V": 1.545, "largest_force_left_eV_per_angstrom": 0.561, "dopants": {"Mo": {"effective_coordination_number": 4.34, "oxygen_bond_angstrom": 1.829, "share_of_its_oxygens_on_Si": 0.08, "share_of_its_oxygens_on_Hf": 0.58}, "Sc": {"effective_coordination_number": 4.18, "oxygen_bond_angstrom": 2.018, "share_of_its_oxygens_on_Si": 0.4, "share_of_its_oxygens_on_Hf": 0.2}}, "Si_O_Si_bridges": 44, "oxygens_on_one_Si": 8, "O_O_bonds": 0}, "structure_from_the_learned_potentials": {"cell_angstrom": [10.5, 10.5, 31.0], "elements": "O O Si O O Si O Si Si O O O Si O O O O O O O O O O Si O O O O O Si Si O Si Si O O O O Si O O O O Si Si O Si Si Si O O Si Si O Si O O O Si O O O Si O Si O O Si O O O Si O O Hf O O O Hf O Hf O O O O O O Hf O O Hf O O O O O Hf O Hf O Hf O Hf O Hf Hf O Hf Hf Hf O Hf O O Hf O O Hf O Hf O Hf O O O O O O O O Hf Hf O Hf O O O O Hf O Hf O O O O Mo O O O Mo O Mo O O Sc O O Mo Mo Mo O O O O O O O O O O O Sc O", "tags": "10111001000001111011110001100110010111100010001010000010110100100001101012122121121112211211112112221122221222212121212211221221111211122221121211111111111111111111111111111", "positions_angstrom": [[6.185, 7.778, 14.289], [4.267, 9.809, 9.086], [2.417, 2.856, 10.702], [4.592, 0.901, 18.024], [1.194, 2.904, 11.796], [1.011, 0.326, 7.038], [6.202, 9.382, 7.165], [7.85, 0.393, 12.369], [4.406, 6.244, 7.507], [1.91, 1.123, 5.937], [3.037, 5.492, 7.898], [6.726, 3.792, 5.478], [10.164, 8.204, 6.926], [1.087, 6.503, 10.344], [8.943, 0.939, 13.423], [5.142, 5.717, 19.922], [0.154, 5.404, 12.532], [7.624, 4.59, 7.896], [2.468, 9.312, 10.789], [6.63, 10.142, 13.13], [3.919, 3.373, 10.925], [2.592, 1.304, 10.243], [8.337, 10.475, 8.156], [10.288, 6.881, 9.467], [7.386, 8.302, 9.204], [1.758, 3.83, 9.56], [8.438, 9.804, 11.279], [5.408, 3.419, 7.759], [9.9, 5.67, 8.461], [3.219, 8.192, 11.69], [5.945, 8.7, 12.917], [10.489, 1.35, 7.744], [3.357, 1.663, 6.464], [1.446, 6.187, 11.931], [8.288, 2.269, 6.824], [2.643, 5.173, 12.237], [9.069, 3.654, 11.526], [0.313, 6.646, 17.134], [7.962, 8.325, 10.727], [9.252, 4.658, 5.974], [2.946, 2.609, 7.745], [0.332, 9.541, 6.312], [4.368, 8.868, 12.664], [2.288, 4.052, 8.073], [7.985, 3.82, 6.505], [8.599, 2.178, 9.46], [7.916, 2.882, 10.73], [4.647, 9.438, 7.544], [2.802, 10.349, 9.618], [0.233, 6.815, 6.291], [1.908, 10.267, 8.263], [6.268, 4.406, 8.749], [8.918, 1.454, 8.062], [4.84, 5.424, 6.141], [10.464, 3.794, 12.385], [10.433, 8.205, 8.54], [1.947, 7.606, 12.568], [6.69, 3.911, 10.238], [7.622, 9.087, 7.819], [9.157, 7.241, 10.613], [4.16, 0.255, 6.691], [5.475, 5.844, 8.716], [9.445, 1.999, 14.56], [4.175, 7.852, 7.297], [10.364, 5.351, 6.929], [8.543, 8.26, 6.766], [1.026, 4.237, 7.072], [7.72, 3.7, 16.478], [10.209, 3.223, 13.862], [4.233, 2.712, 5.547], [7.25, 1.705, 11.612], [5.255, 3.833, 6.163], [5.413, 4.193, 21.83], [6.542, 0.707, 25.462], [1.451, 2.28, 21.351], [6.545, 4.206, 25.472], [1.29, 0.705, 25.463], [3.415, 9.438, 20.024], [2.586, 9.447, 25.094], [8.836, 4.273, 17.554], [6.628, 5.775, 21.312], [9.312, 2.454, 23.703], [0.223, 7.758, 21.846], [7.693, 7.496, 17.021], [5.463, 5.24, 13.385], [8.983, 7.706, 25.515], [6.59, 5.953, 23.51], [1.183, 6.131, 21.226], [4.502, 6.072, 15.839], [6.587, 9.456, 23.505], [3.865, 7.395, 19.968], [0.168, 0.643, 21.878], [2.751, 5.599, 19.85], [2.81, 7.526, 21.66], [6.591, 2.463, 23.508], [6.119, 10.428, 19.748], [6.765, 1.264, 18.297], [1.338, 5.951, 23.51], [2.589, 2.45, 25.096], [6.542, 7.708, 25.464], [6.822, 9.587, 21.429], [7.974, 4.12, 21.643], [7.838, 9.453, 25.089], [4.059, 9.449, 23.703], [10.424, 0.704, 23.989], [7.839, 2.452, 25.093], [2.327, 8.596, 17.109], [7.839, 5.953, 25.096], [2.587, 5.948, 25.098], [10.424, 7.703, 23.99], [3.732, 7.7, 25.521], [9.329, 3.968, 20.145], [3.737, 4.199, 25.522], [2.66, 0.658, 21.67], [5.173, 7.701, 23.993], [2.917, 3.851, 21.574], [4.061, 5.951, 23.71], [9.349, 0.436, 20.27], [1.29, 7.7, 25.466], [10.427, 4.204, 23.993], [4.648, 8.313, 18.138], [4.168, 0.773, 20.272], [8.983, 0.701, 25.514], [9.31, 9.455, 23.697], [9.44, 8.206, 18.565], [3.731, 0.695, 25.516], [1.341, 2.46, 23.509], [5.746, 7.708, 21.499], [0.236, 4.187, 21.742], [5.364, 0.772, 21.933], [1.611, 9.352, 21.267], [5.178, 4.203, 23.997], [1.415, 2.914, 17.384], [6.79, 2.422, 21.46], [10.341, 5.629, 19.643], [4.063, 2.453, 23.709], [1.337, 9.452, 23.507], [8.986, 4.202, 25.516], [5.172, 0.701, 23.991], [4.423, 9.702, 15.687], [8.895, 6.256, 18.127], [1.294, 4.203, 25.471], [7.954, 0.814, 21.815], [9.311, 5.954, 23.706], [8.49, 9.157, 20.641], [3.99, 4.09, 20.153], [1.596, 7.716, 19.524], [3.989, 7.032, 10.895], [6.828, 10.173, 16.98], [8.373, 9.228, 16.905], [5.386, 2.556, 19.953], [3.875, 9.689, 17.254], [10.334, 1.332, 15.692], [8.174, 2.693, 15.32], [4.387, 5.18, 11.514], [7.802, 5.743, 19.7], [7.983, 2.277, 19.737], [5.861, 6.058, 14.863], [3.098, 2.447, 17.366], [0.735, 8.161, 17.928], [8.617, 9.258, 15.251], [6.564, 2.938, 17.282], [0.627, 10.093, 19.581], [10.486, 9.538, 16.894], [2.832, 2.292, 19.73], [7.18, 5.08, 15.727], [8.797, 0.462, 18.181], [0.026, 2.326, 19.854], [3.966, 3.891, 18.281], [6.771, 7.885, 11.755], [2.376, 0.576, 17.345], [0.348, 1.028, 17.485], [3.663, 2.687, 15.806]]}, "structure_after_r2SCAN": {"cell_angstrom": [10.5, 10.5, 31.0], "elements": "O O Si O O Si O Si Si O O O Si O O O O O O O O O O Si O O O O O Si Si O Si Si O O O O Si O O O O Si Si O Si Si Si O O Si Si O Si O O O Si O O O Si O Si O O Si O O O Si O O Hf O O O Hf O Hf O O O O O O Hf O O Hf O O O O O Hf O Hf O Hf O Hf O Hf Hf O Hf Hf Hf O Hf O O Hf O O Hf O Hf O Hf O O O O O O O O Hf Hf O Hf O O O O Hf O Hf O O O O Mo O O O Mo O Mo O O Sc O O Mo Mo Mo O O O O O O O O O O O Sc O", "tags": "10111001000001111011110001100110010111100010001010000010110100100001101012122121121112211211112112221122221222212121212211221221111211122221121211111111111111111111111111111", "positions_angstrom": [[5.852, 7.766, 14.18], [4.267, 9.809, 9.086], [2.379, 2.779, 10.728], [3.902, 0.263, 17.809], [1.118, 2.835, 11.787], [1.011, 0.326, 7.038], [6.202, 9.382, 7.165], [7.672, 0.328, 12.244], [4.406, 6.244, 7.507], [1.91, 1.123, 5.937], [3.037, 5.492, 7.898], [6.726, 3.792, 5.478], [10.164, 8.204, 6.926], [1.031, 6.401, 10.394], [8.769, 0.868, 13.285], [4.445, 5.056, 19.665], [0.046, 5.279, 12.582], [7.624, 4.59, 7.896], [2.36, 9.133, 10.643], [6.444, 10.106, 13.018], [3.864, 3.303, 11.055], [2.576, 1.215, 10.317], [8.337, 10.475, 8.156], [10.288, 6.881, 9.467], [7.386, 8.302, 9.204], [1.798, 3.788, 9.578], [8.354, 9.739, 11.248], [5.408, 3.419, 7.759], [9.9, 5.67, 8.461], [3.087, 8.076, 11.628], [5.779, 8.658, 12.783], [10.489, 1.35, 7.744], [3.357, 1.663, 6.464], [1.348, 6.078, 11.991], [8.288, 2.269, 6.824], [2.53, 5.087, 12.442], [8.964, 3.49, 11.656], [-0.442, 6.108, 17.012], [7.92, 8.256, 10.716], [9.252, 4.658, 5.974], [2.946, 2.609, 7.745], [0.332, 9.541, 6.312], [4.222, 8.894, 12.497], [2.288, 4.052, 8.073], [7.985, 3.82, 6.505], [8.599, 2.178, 9.46], [7.848, 2.827, 10.712], [4.647, 9.438, 7.544], [2.783, 10.291, 9.613], [0.233, 6.815, 6.291], [1.908, 10.267, 8.263], [6.268, 4.406, 8.749], [8.918, 1.454, 8.062], [4.84, 5.424, 6.141], [10.39, 3.66, 12.446], [10.433, 8.205, 8.54], [1.835, 7.538, 12.562], [6.677, 3.904, 10.238], [7.622, 9.087, 7.819], [9.142, 7.208, 10.618], [4.16, 0.255, 6.691], [5.475, 5.844, 8.716], [9.132, 1.904, 14.456], [4.175, 7.852, 7.297], [10.364, 5.351, 6.929], [8.543, 8.26, 6.766], [1.026, 4.237, 7.072], [7.212, 3.194, 16.383], [10.184, 3.009, 13.93], [4.233, 2.712, 5.547], [7.082, 1.623, 11.474], [5.255, 3.833, 6.163], [4.65, 3.55, 21.549], [5.773, 0.047, 25.213], [0.716, 1.655, 21.124], [5.776, 3.546, 25.223], [0.522, 0.044, 25.214], [2.693, 8.801, 19.814], [1.817, 8.787, 24.845], [8.293, 3.535, 17.608], [5.936, 5.158, 21.017], [8.543, 1.794, 23.454], [-0.491, 7.081, 21.61], [7.116, 7.053, 16.433], [5.592, 5.153, 13.608], [8.214, 7.046, 25.266], [5.821, 5.293, 23.262], [0.459, 5.445, 20.971], [4.261, 6.036, 15.715], [5.818, 8.796, 23.256], [3.186, 6.773, 19.755], [-0.578, 0.018, 21.631], [2.082, 4.942, 19.581], [2.111, 6.873, 21.44], [5.822, 1.803, 23.26], [5.414, 9.772, 19.509], [6.068, 0.618, 18.052], [0.57, 5.29, 23.262], [1.82, 1.79, 24.847], [5.774, 7.048, 25.215], [6.062, 8.93, 21.186], [7.228, 3.516, 21.283], [7.069, 8.793, 24.84], [3.29, 8.789, 23.454], [9.656, 0.044, 23.74], [7.07, 1.792, 24.844], [1.549, 8.014, 16.962], [7.07, 5.293, 24.847], [1.818, 5.288, 24.849], [9.655, 7.043, 23.741], [2.963, 7.04, 25.272], [8.643, 3.325, 19.803], [2.968, 3.539, 25.274], [1.912, 0.024, 21.41], [4.404, 7.041, 23.744], [2.146, 3.29, 21.372], [3.292, 5.291, 23.461], [8.583, -0.25, 20.083], [0.521, 7.04, 25.217], [9.658, 3.544, 23.744], [3.975, 7.729, 17.955], [3.452, 0.142, 20.029], [8.214, 0.041, 25.265], [8.541, 8.794, 23.448], [8.583, 7.632, 18.268], [2.962, 0.035, 25.267], [0.572, 1.8, 23.26], [4.972, 7.068, 21.238], [-0.5, 3.493, 21.49], [4.621, 0.115, 21.687], [0.914, 8.661, 21.064], [4.409, 3.543, 23.748], [0.822, 2.435, 17.207], [6.086, 1.783, 21.214], [9.62, 5.024, 19.456], [3.294, 1.793, 23.46], [0.568, 8.791, 23.258], [8.217, 3.542, 25.268], [4.403, 0.041, 23.742], [3.636, 9.096, 15.513], [8.092, 5.684, 17.748], [0.525, 3.543, 25.222], [7.204, 0.141, 21.608], [8.542, 5.293, 23.458], [7.75, 8.473, 20.455], [3.272, 3.479, 19.959], [0.91, 7.056, 19.333], [3.906, 6.84, 10.998], [6.216, 9.678, 16.615], [7.817, 8.826, 16.538], [4.702, 1.903, 19.72], [3.094, 9.05, 17.078], [9.589, 1.071, 15.744], [7.798, 2.735, 14.956], [4.298, 5.051, 11.776], [7.068, 5.315, 19.407], [7.29, 1.582, 19.537], [5.776, 6.123, 15.027], [2.456, 1.855, 17.144], [-0.057, 7.628, 17.845], [8.164, 9.016, 14.927], [6.065, 2.21, 16.912], [-0.148, 9.31, 19.376], [9.831, 9.063, 16.756], [2.17, 1.742, 19.564], [6.738, 4.77, 16.221], [8.094, -0.155, 17.999], [-0.635, 1.64, 19.55], [3.371, 3.247, 18.077], [6.7, 7.814, 11.722], [1.655, 0.027, 17.263], [-0.32, 0.576, 17.445], [2.998, 2.028, 15.574]]}, "run_times": ["melt and quench of 2 cells with the learned potential PET-MAD, 64 runs (173 atoms): 3,276 to 6,754 s each on 4 vCPUs (AMD EPYC).", "r²SCAN relaxation, 128 runs (173 atoms): 110 to 1,056 s each on 16 vCPUs (AMD EPYC, Intel Xeon).", "HSE06 single point, 4 runs (173 atoms): 512 to 878 s each on 16 vCPUs (AMD EPYC, Intel Xeon)."]}